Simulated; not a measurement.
{"property": "XPS core-level shifts at a defect", "host": "In₀.₅Ga₀.₅As, with In and Ga in alternate (001) planes (the real alloy is mostly random)", "formula": "InGaAs2", "space_group": "P-4m2", "defect": "In on a site of As", "symbol": "In_As(+2)", "charge": 2, "series": ["Core-level shifts of the host's atoms around native defects in In₀.₅Ga₀.₅As, with In and Ga in alternate (001) planes (the real alloy is mostly random)"], "method": "Every value is calculated by DFT, and not measured, in the plane-wave PAW program VASP 6.6.1. The cell has 216 sites, on a lattice from r²SCAN in our DFT code, with one mean-value k-point, a cutoff of 410 eV, a finer grid for the density than usual and the PAW files As_GW, Ga_GW and In. The Ga that gets a hole has Ga_d_GW instead, whose d shell is in the valence, both with the hole and without, but not in the relaxation or the table of atoms. The In that gets a hole has In_d instead, whose d shell is in the valence, both with the hole and without, but not in the relaxation or the table of atoms. The start is the lowest state of this charge in an earlier search of many sites, shapes and spins, in r²SCAN and HSE06. Its relaxation is in the meta-GGA r²SCAN, as a closed shell. That state's bonds, charges and core levels are used to choose at most three atoms, within 5.5 Å of the defect. On that structure, r²SCAN, the screened hybrid HSE06 and the GGA PBEsol give each one's binding energy as the difference of two total energies (ΔSCF), without and with a whole core hole. Its electron leaves the cell, the valence electrons relax, and the atoms and the other core electrons are held. The hole has no spin, and there is no spin–orbit coupling. Such an energy holds a constant of the PAW file, so only its shift is given, from a reference in the same supercell. Our own code aligns each cell with the perfect one by its far atoms' core levels, and takes out the potential of a charged defect's images, as Kumagai and Oba's point charges (Phys. Rev. B 89, 195205) in the crystal's calculated static permittivity. Bader charges are from critic2, with the smooth valence density summed in the whole density's basins, so they can differ from all-electron ones. The warm-ups start from neutral atoms' density, which in a charged cell draws a harmless warning from VASP's mixer (BRMIX).", "definitions": "A positive shift is to a higher binding energy. It's that between two peaks of one sample, with one Fermi level, in the limit of few defects. A defect that moves the Fermi level also moves all the peaks together, which isn't counted. A charged defect's own potential is counted, with no screening by free carriers or by a nearby defect of the other sign. The initial-state part is from the Kohn–Sham core level in the ground state, and the screening part is the rest, which is negative where the electrons screen the hole better than at the reference. The final state is the one that an SCF with a closed shell reached, and there are no satellites, widths or intensities. Few atoms lie beside a dilute defect, so a shift doesn't show that its peak could be seen. A small v is a vacancy.", "lab_check": "This method missed its lab check, whose mark was a mean miss of 25%. On 36 shifts of a host's atom with one or two known bonds changed, r²SCAN's mean miss was 0.63 eV, or 56% of the measured shifts' mean size (59% in HSE06 and 52% in PBEsol). Of the 34 that were measured at 0.3 eV or more, it gave 33 the right sign and 1 almost no shift, but it gave the smaller shift of Si–H in silicon the wrong sign. All are lines of O, C, Si, Ge or As, so no metal's line was checked, and none was measured at a lone defect in a bulk crystal. They are of the same bond at a surface, at an interface or in a film, where its strain, screening and charge differ. Our shift was too large in 13 of the 14 where our defect was charged (mostly O–H), and too small in 15 of the 22 where it was neutral. On 6 shifts between two forms of a guest, mostly in heavily doped or implanted samples, r²SCAN's mean miss was 2.55 eV (89%), with every sign right. Most of that miss is from two shifts in SiO₂ between forms of opposite charge, which it made about 2.5 times too large.", "known_error": "In our tests in r²SCAN, a cell about twice as large moved 35 shifts at 16 charged defects by a mean 0.02 eV (1.5% of their mean size) and at most 0.08, and 12 shifts at 6 neutral ones by a mean 0.04 eV (6%) and at most 0.15, at a deep defect in silicon. A cutoff of 600 eV with harder PAW files for the light elements moved 20 shifts by a mean 0.01 eV (0.7%). Like atoms' core levels in the perfect cells differ by up to 0.04 eV, and mostly by under 0.01, so a shift of under 0.1 eV means little. Searching 47 defects again, with three times the random moves, found a state that was over 0.1 eV lower at 5 of their 154 stable charges (3%), all in oxides.", "notes": ["In the search for starts, another spin was too close to this closed shell to tell which is lower.", "With one k-point, atoms that should be alike beside a deep defect in silicon can differ in their places and shifts, and the most shifted of them is the one given. This host's narrow gap probably gives it the same error.", "This PAW file for As freezes the shallow 3d shell that holds the hole, which can put its shifts off, above all beside O or F. "], "lines": [{"line": "In 3d", "atom": "In1", "which": "part of the defect itself, on no site of In's own or sharing one", "neighbours_in_r²SCAN": "2 Ga at 2.57 to 2.67 Å and 2 In at 3.03 Å", "Bader_charge_in_r²SCAN_e": 0.14, "against": "the line of In in the perfect crystal", "no_value": {"r²SCAN": "With the core hole, the far atoms feel about half of the usual charge or less, by a rough test of ours. So unless a filled defect level is only polarised, the valence band may have given the defect much of an electron, leaving a hole spread over the cell, whose energy this cell can't give."}}, {"line": "As 3d", "atom": "As10", "which": "of the As at and around the defect, the one with the largest initial-state shift, which is on or near a site of its own, 4.1 Å from the nearest part of the defect", "neighbours_in_r²SCAN": "2 Ga at 2.50 to 2.51 Å and 2 In at 2.62 to 2.69 Å", "Bader_charge_in_r²SCAN_e": -0.66, "against": "the line of As in the perfect crystal", "shift_eV": {"r²SCAN": 0.51, "HSE06": 0.56, "PBEsol": 0.47}, "agreement_between_methods": "The three methods agree on the sign. They span 0.09 eV, or 18% of their mean size.", "parts_in_r²SCAN_eV": {"initial_state": 0.66, "screening": -0.15}, "alignment_and_images_included_in_r²SCAN_eV": 0.29, "reference_sites_in_r²SCAN": [{"neighbours": "2 Ga at 2.48 Å and 2 In at 2.63 Å", "Bader_charge_e": -0.69}]}, {"line": "Ga 2p", "atom": "Ga2", "which": "the Ga whose bonds the defect changes most, or one of several such, which is on or near a site of its own, 2.6 Å from the nearest part of the defect", "neighbours_in_r²SCAN": "3 As at 2.43 to 2.49 Å and 1 In at 2.57 Å", "Bader_charge_in_r²SCAN_e": 0.44, "against": "the line of Ga in the perfect crystal", "note": "With the hole the lowest empty level lies only 0.19 eV in PBEsol above the highest filled one, at this k-point, and the far atoms feel only part of the charge that they do of a hole in the perfect crystal (75% in PBEsol). So some charge may have fallen towards that hole, or another final state may lie close by, and this shift is less sure.", "agreement_between_methods": "The three methods agree that it's within 0.1 eV of zero. They span 0.02 eV.", "parts_in_r²SCAN_eV": {"initial_state": 0.1, "screening": -0.17}, "alignment_and_images_included_in_r²SCAN_eV": 0.3, "reference_sites_in_r²SCAN": [{"neighbours": "4 As at 2.48 Å", "Bader_charge_e": 0.68}]}], "structure_in_r²SCAN": {"shape": "One In lies on a 4-fold site of As, with 2 Ga at 2.57 to 2.67 Å and 2 In at 3.03 Å.", "largest_force_eV_per_Å": 0.03, "triplet_above_the_closed_shell_at_this_structure_and_k_point_eV": 0.29, "primitive_cell_Å": ["4.1530 0.0000 0.0000", "0.0000 4.1530 0.0000", "0.0000 0.0000 5.9224"], "supercell_matrix": [[3, -3, 0], [3, 3, 0], [0, 0, 3]], "nearest_image_Å": 17.6}, "run_times": ["r²SCAN relaxation in VASP, with core levels and a triplet's single point (216 atoms): 2,852 s on 16 vCPUs (AMD EPYC).", "r²SCAN relaxation of the perfect cell in VASP, with core levels (216 atoms): 1,506 s on 16 vCPUs (AMD EPYC).", "r²SCAN single point in VASP, and its Bader charges in critic2, 2 runs (216 atoms): 931 to 1,072 s each on 16 vCPUs (Intel Xeon).", "r²SCAN single points without a core hole and with each, in VASP, from a semilocal warm-up, 6 runs (216 atoms): 770 to 3,311 s each on 16 vCPUs (AMD EPYC, Intel Xeon).", "HSE06 single point without a core hole, in VASP, from a semilocal warm-up, 4 runs (216 atoms): 3,262 to 3,542 s each on 16 vCPUs (AMD EPYC).", "HSE06 single point with a core hole, in VASP, from a semilocal warm-up, 4 runs (216 atoms): 2,439 to 3,336 s each on 16 vCPUs (AMD EPYC).", "PBEsol single points without a core hole and with each, in VASP, from a semilocal warm-up, 4 runs (216 atoms): 593 to 1,661 s each on 16 vCPUs (AMD EPYC, Intel Xeon).", "PBEsol single point without a core hole, in VASP, from a semilocal warm-up (216 atoms): 262 s on 16 vCPUs (AMD EPYC)."]}